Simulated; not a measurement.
{"formula": "Sc3Ru", "space_group": "Immm", "property": "Bader charges", "method": {"name": "r²SCAN, with Bader's analysis of the density", "program": "our DFT code", "known_error": "In our tests on over 100 crystals, our DFT code's and VASP's mean charges of an element differed by 0.01 e in the median, and by about 0.3 e at most, in perchlorates, where our DFT code's match a calculation with all the electrons."}, "notes": ["Sites are numbered by element in the order of the structure's list, and are given only where an element's atoms differ by 0.05 e or more.", "A Bader charge is not an oxidation state: in a salt it's usually smaller, and in an alloy it also counts how the atoms share the space.", "Our own script averages the atoms' charges, and gives any maximum of the density on a bond between two like atoms of a non-metal or metalloid to those atoms.", "Electrons between the atoms, as in an electride, count as an atom's unless the density has a maximum there."], "caution": "The crystal's structure or ground state is in some doubt; see the notes after the results.", "values": {"mean_charges_e": {"Sc": 0.97, "Ru": -2.9}, "charges_of_unlike_sites_e": {"Sc1": 0.91, "Sc2": 0.99}, "mean_basin_volumes_Å3": {"Sc": 15.6, "Ru": 34.7}}, "structure": {"cell": {"a": 3.337, "b": 4.889, "c": 9.985}, "sites": [["Sc", "2a", 0, 0, 0], ["Sc", "4j", 0.5, 0, 0.2973], ["Ru", "2c", 0.5, 0.5, 0]], "relaxed_in": "r²SCAN", "starting_structure": "a calculated one from the Alexandria database"}, "ground_state": {"method": "r²SCAN", "program": "our DFT code", "energy_above_hull_meV_per_atom": 34, "magnetic_order": "none"}, "notes_on_the_results": {"notes": ["The remaining notes are on the crystal's structure and ground state.", "Another structure of this formula, one built by analogy with a form of Lu₃Ru, in space group Pnma, lies 22 meV per atom below the crystal."]}, "run_times": {"this_property": ["Our DFT code, r²SCAN single point with Bader charges (4 atoms, 2,560 k-points): 43 s on 4 vCPUs (Intel Xeon)."]}}